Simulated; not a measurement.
{"formula": "Y6Se5", "space_group": "C2/m", "property": "optical response and colour of a metal", "method": {"name": "r²SCAN+rVV10", "program": "dft", "known_error": "In our tests on 21 metals, its reflectance near 633 nm missed the measured one by 4 percentage points in the median, but by 19 to 28 in copper, TiN and AuAl₂, and in an earlier test by 38 in VN."}, "notes": ["The spectrum is that of independent particles, without local fields or spin–orbit coupling. The free electrons' damping isn't calculated, but taken as 0.1 eV. The transitions between bands are smeared by 0.1 eV, and their lifetimes, which would smooth peaks and dips, are left out.", "A reflectance is a flat surface's at normal incidence, and the colour is that of its mirror reflection in daylight. They and ε are means over polarisations. The film is free-standing and has that mean ε, and the sunlight is AM1.5G. The sphere is far smaller than the wavelength, and a value for a range is a mean over photon energy.", "The lowest plasmon is taken as the first energy at which ε₁ rises through zero with an ε₂ under 2, or under 5 if that zero is sharp. The strongest peak of energy loss can lie far higher. Over 8 eV ε₁ often grazes zero, so the plasmon can be many eV wide, and another zero could have counted. Its energy hasn't been tested against measurement."], "structure": {"cell": {"a": 6.959, "b": 12.054, "c": 6.958, "beta": 109.66}, "sites": [["Y", "4i", 0.2543, 0, 0.7513], ["Y", "8j", 0.2447, 0.3355, 0.7441], ["Se", "2a", 0, 0, 0], ["Se", "4g", 0, 0.3286, 0], ["Se", "4h", 0, 0.1651, 0.5]], "relaxed_in": "r²SCAN+rVV10", "starting_structure": "a calculated one from the Alexandria database"}, "values": {"unscreened_plasma_energy_of_free_electrons_eV": 2.66, "least_unscreened_plasma_energy_over_polarisations_eV": 2.55, "polarisation_of_plasmon_and_onset": "none, as they are those of the mean ε", "lowest_plasmon_eV": 12.45, "interband_onset_eV": null, "reflectance_percent": {"450 nm": 36, "550 nm": 56, "633 nm": 66, "650 nm": 67}, "permittivity_at_633_nm": {"ε1": -8.0, "ε2": 7.7}, "interband_ε2": {"0.5 eV": 64, "0.75 eV": 49, "1 eV": 41, "1.25 eV": 25, "1.5 eV": 17, "2 eV": 7.1, "3 eV": 3.6, "5 eV": 4.4}, "plasmonic_quality_−ε1/ε2_at_633_nm": 1.0, "colour_CIELAB": {"L*": 80, "a*": 1, "b*": 21, "C*": 21}, "sunlight_absorbed_by_an_opaque_piece_percent": 39, "daylight_through_a_10_nm_film_percent": 54, "width_of_hyperbolic_range_eV": 0.0, "absorption_of_a_small_sphere_in_water_um2_per_um3": {"400 to 700 nm": 43, "700 to 1350 nm": 5.8}, "mean_interband_ε2_from_800_to_2500_nm": 37}, "ground_state": {"method": "r²SCAN+rVV10", "program": "dft", "energy_above_hull_meV_per_atom": 10, "magnetic_order": "none"}, "notes_on_the_results": {"notes": ["The free electrons' plasma energy is 2.66 eV (2.8 at 4° from a, 2.6 along b and 2.6 nearly perpendicular to the ab plane). The mean ε₁ first rises through zero at 3.10 eV, but with an ε₂ of 3.4 that is too damped to count as a plasmon. With such a loss a zero counts only if its width is under a fifth of its energy, and this one's width is 1.62 eV. The lowest zero that is sharp, or has little loss, is the plasmon at 12.45 eV.", "The mean ε₂ of the transitions between bands is already over 1 at 0.3 eV, the lowest energy that is looked at, so no onset is given. A clear window, in which it stays under 1 just above the plasmon, is looked for only where the plasmon lies under 5 eV.", "At 633 nm, depending on the polarisation, the reflectance runs from 65 to 67%, a contrast of 2 points.", "Between 0.5 and 5 eV, a small sphere of it in water absorbs with its most prominent peak at 2.60 eV, where its cross-section for each volume is 59 μm² per μm³ and ε is −2.5 + 3.9i for the polarisation that absorbs most. The sphere's plasmon needs ε₁ near −3.5 and a small ε₂.", "From 7.22 eV to 8 eV, the highest that is looked at, ε₁ is negative for one polarisation and positive for another, and that is the widest of several such stretches. But to count as hyperbolic it has to be larger in size than ε₂ in both, and no such range is 0.05 eV wide. Within that stretch it comes nearest at 7.30 eV, where ε is −0.42 + 6.8i at 16° from a and 0.42 + 6.6i along b."]}, "run_times": {"this_property": ["r²SCAN+rVV10 single point with independent-particle optics (11 atoms, 240 k-points, 120-point k-mesh for the optics, 182 bands, k·p interpolation between the k-points): 66 s on 16 vCPUs (AMD EPYC)."]}}